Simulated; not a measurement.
{"material": "Hf0.5Zr0.5O2 with Ho on 12.5% of the cation sites and compensating vacancies on 3.12% of the O sites, stress-free", "wanted": "its permittivity, stiffness and piezoelectric constants", "series": ["Hf0.5Zr0.5O2 with 4 X on cation sites and 2 anion vacancies, in a cell of 32 formula units, stress-free: the element X changes", "Hf0.5Zr0.5O2 with 2n Ho on cation sites and n anion vacancies, in a cell of 32 formula units, stress-free: the number n changes", "Fluorite oxides with 4 Ho on cation sites and 2 anion vacancies, in a cell of 32 formula units, stress-free: the host changes"], "method": "Plane-wave PAW DFT in our DFT code, at 0 K, in a neutral periodic cell of 32 formula units, Hf14Zr14Ho4O62, with a smooth cutoff centred at 570 eV (510 in HSE06). Structures were searched with the learned potential PET-MAD, and relaxed on the forces of r²SCAN+rVV10. The cations are in one fixed quasi-random arrangement. Vacancies and guest anions are on the lowest sites that a search of each stress-free phase found. The search for the tetragonal phase leans against forms in which Hf and Zr lose their eighth bond, so such a form can lie lower. The cell's edges are relaxed and its angles held, but for the monoclinic one. The 4f shell of Ho is held in the core. Values in r²SCAN, PBEsol, LDA and HSE06 are each relaxed again in that functional, on its own lattice. Gaps are between the last filled and the first empty level on four k-points that include Γ, after a search for lower electronic states. Optical permittivities and Born charges are by perturbation theory, on k-points that our DFT code refines. The ions' harmonic response, the stiffness and the Berry phases are by finite differences on the k-point (¼, ¼, ¼), and in HSE06 on those four points.", "definitions": "Permittivities are relative and at fixed strain, stiffnesses are at fixed field, and piezoelectric constants are the proper ones. All are those of one domain, with no part from moving walls, hopping defects or a change of phase. Axes 1, 2 and 3 are x, y and z, which lie along or near each cell's a, b and c. In the polar phase a is the long axis, and c points along the polarisation as counted from the fluorite structure. The tetragonal phase has a cell like the fluorite's, and its fourfold axis is that of its largest shift, which is usually a. d33f is along c, with the plane across it clamped. A mean is a third of the trace. The effective polar frequency is that at which one vibration with all the Born charges' strength would give the ions' part of the permittivity. The shifts are means along axis 3, for a field or a strain along it, and linearity is tested only there. Coordinations are Hoppe's effective ones.", "known_errors": ["Mean errors of r²SCAN+rVV10 against measurements at room temperature, with marks that were set beforehand: monoclinic and polar fluorites' static permittivity, 17% on 4 values (mark 25%); bulk yttria-stabilised zirconia's static permittivity, 21% on 4 values (mark 20%) and 44% on 1 change with doping, which misses; doped tetragonal and cubic films' static permittivity, 41% on 6 values (mark 25%), which misses; yttria-stabilised zirconia's optical permittivity, 9% on 1 value (mark 10%).", "For HfO2 and its alloys alone, the sizes were off by these amounts: static permittivity −31 to +145% (8 values).", "For ZrO2 and its alloys alone, the sizes were off by these amounts: static permittivity −11 to +27% (6 values); optical permittivity +9% (1 value).", "Laboratories differ by up to about half on these permittivities. Stiffnesses, piezoelectric constants, strained films and uncompensated vacancies weren't checked against measurements.", "Against denser k-meshes, in one or two doped cells, the semilocal permittivities, stiffnesses and e33 moved by 0.2% at most, and the shears' e by under 2%, but the one k-point splits tetragonal HfO2's two equal principal values by up to 6%.", "In 16 polar cells VASP, along our DFT code's patterns of shifts, differed on average by 2.9% in the ions' part of ε33, 3.7% in e33 and 0.6% in C33.", "In 3 doped hafnias, the standard deviation between two or three quasi-random arrangements was 0 to 2% in the monoclinic phase's mean static permittivity, 1 to 5% in the polar one's, 18 to 39% in the tetragonal one's and 7 to 43% in e33.", "In 5 doped zirconias, the standard deviation between two or three quasi-random arrangements was 0 to 1% in the monoclinic phase's mean static permittivity, 1 to 10% in the polar one's, 2 to 7% in the tetragonal one's and 3 to 32% in e33."], "doubts": ["Some of these results are doubtful; see the notes after them."], "phases": {"polar orthorhombic (Pca2₁)": {"mean_static_permittivity": {"r²SCAN+rVV10": 24.1, "r²SCAN": 24.7, "PBEsol": 25.7, "LDA": 24.9, "HSE06": 24.0}, "static_permittivity_11_22_33": {"r²SCAN+rVV10": [20.4, 24.0, 27.9], "r²SCAN": [20.8, 24.8, 28.4], "PBEsol": [21.7, 25.9, 29.6], "LDA": [20.9, 24.9, 28.8], "HSE06": [20.1, 23.9, 28.1]}, "mean_optical_permittivity": {"r²SCAN+rVV10": 4.75, "r²SCAN": 4.72, "PBEsol": 5.15, "LDA": 5.16, "HSE06": 4.42}, "e33_C_per_m2": {"r²SCAN+rVV10": -0.74, "r²SCAN": -0.56, "PBEsol": -0.63, "LDA": -0.8, "HSE06": -0.47}, "e31_C_per_m2": {"r²SCAN+rVV10": 0.03, "r²SCAN": -0.24, "PBEsol": 0.18, "LDA": 0.54, "HSE06": -0.22}, "e32_C_per_m2": {"r²SCAN+rVV10": -1.14, "r²SCAN": -1.09, "PBEsol": -1.02, "LDA": -1.06, "HSE06": -1.0}, "e15_C_per_m2": {"r²SCAN+rVV10": 0.23, "r²SCAN": 0.16, "PBEsol": 0.24, "LDA": 0.3, "HSE06": 0.16}, "e24_C_per_m2": {"r²SCAN+rVV10": 0.75, "r²SCAN": 0.71, "PBEsol": 0.78, "LDA": 0.93, "HSE06": 0.65}, "d33_pm_per_V": {"r²SCAN+rVV10": -1.3, "r²SCAN": -0.6, "PBEsol": -1.2, "LDA": -2.0, "HSE06": -0.4}, "d31_pm_per_V": {"r²SCAN+rVV10": 2.5, "r²SCAN": 1.4, "PBEsol": 3.1, "LDA": 4.3, "HSE06": 1.3}, "d32_pm_per_V": {"r²SCAN+rVV10": -3.5, "r²SCAN": -3.2, "PBEsol": -3.5, "LDA": -3.8, "HSE06": -2.9}, "d15_pm_per_V": {"r²SCAN+rVV10": 3.9, "r²SCAN": 3.0, "PBEsol": 4.5, "LDA": 4.9, "HSE06": 3.1}, "d24_pm_per_V": {"r²SCAN+rVV10": 10.2, "r²SCAN": 9.7, "PBEsol": 11.5, "LDA": 14.2, "HSE06": 8.7}, "d33f_pm_per_V": {"r²SCAN+rVV10": -1.77, "r²SCAN": -1.29, "PBEsol": -1.52, "LDA": -1.89, "HSE06": -1.0}, "C11_C22_C33_GPa": {"r²SCAN+rVV10": [339, 382, 386], "r²SCAN": [323, 378, 382], "PBEsol": [322, 368, 371], "LDA": [353, 393, 395], "HSE06": [315, 386, 389]}, "C23_C13_C12_GPa": {"r²SCAN+rVV10": [133, 118, 148], "r²SCAN": [130, 108, 138], "PBEsol": [130, 115, 141], "LDA": [143, 134, 161], "HSE06": [130, 101, 133]}, "C44_C55_C66_GPa": {"r²SCAN+rVV10": [74, 63, 100], "r²SCAN": [74, 58, 97], "PBEsol": [69, 58, 94], "LDA": [69, 68, 97], "HSE06": [76, 57, 97]}, "Hill_bulk_and_shear_moduli_GPa": {"r²SCAN+rVV10": [211, 91], "r²SCAN": [202, 89], "PBEsol": [202, 85], "LDA": [223, 90], "HSE06": [200, 90]}, "gap_eV": {"r²SCAN+rVV10": 4.17, "r²SCAN": 4.22, "PBEsol": 3.74, "LDA": 3.74, "HSE06": 5.35}, "lattice_constants_A": {"r²SCAN+rVV10": [5.256, 5.078, 5.125], "r²SCAN": [5.274, 5.09, 5.139], "PBEsol": [5.247, 5.072, 5.118], "LDA": [5.196, 5.035, 5.076], "HSE06": [5.266, 5.085, 5.133]}, "what_explains_them_in_r²SCAN+rVV10": {"volume_per_cation_site_A3": 34.2, "density_g_per_cm3": 8.236, "by_element": {"Ho": {"coordination": 6.8, "bond_A": 2.288, "bader_charge_e": 2.21, "mean_born_charge_e": 3.94, "shift_against_O_pm_per_MV_per_cm": 1.13, "shift_against_O_pm_per_percent_of_strain": -1.11}, "Hf": {"coordination": 6.5, "bond_A": 2.121, "bader_charge_e": 2.72, "mean_born_charge_e": 5.17, "shift_against_O_pm_per_MV_per_cm": 1.04, "shift_against_O_pm_per_percent_of_strain": -0.64}, "Zr": {"coordination": 6.6, "bond_A": 2.143, "bader_charge_e": 2.68, "mean_born_charge_e": 5.28, "shift_against_O_pm_per_MV_per_cm": 1.02, "shift_against_O_pm_per_percent_of_strain": -0.59}, "O": {"coordination": 3.4, "bond_A": 2.144, "bader_charge_e": -1.36, "mean_born_charge_e": -2.61}}, "largest_shear_stress_that_the_held_shape_leaves_GPa": 0.8, "anions'_mean_polar_shift_A": 0.236, "vacancies'_and_guest_anions'_sites": [{"what": "anion vacancy", "bonded_sites": ["Hf", "Ho", "Zr"], "nearest_dopant_A": 2.0, "nearest_vacancy_A": 5.8}, {"what": "anion vacancy", "bonded_sites": ["Hf", "Hf", "Zr"], "nearest_dopant_A": 3.5, "nearest_vacancy_A": 5.8}], "effective_polar_frequency_per_cm": 286, "ions'_part_of_the_permittivity_33": {"linear": 23.2, "between fields of ±1 MV/cm": 23.2}, "with_the_ions_clamped": {"e33_C_per_m2": 0.5, "C33_GPa": 424}, "ions'_part_of_e33_C_per_m2": {"linear": -1.24, "between strains of ±0.5%": -1.24}}}, "tetragonal (P4₂/nmc)": {"mean_static_permittivity": {"r²SCAN+rVV10": 32.9, "r²SCAN": 38.7, "PBEsol": 35.5, "LDA": 31.1, "HSE06": 33.6}, "static_permittivity's_principal_values": {"r²SCAN+rVV10": [24.5, 34.5, 39.8], "r²SCAN": [24.8, 37.9, 53.4], "PBEsol": [26.4, 36.7, 43.6], "LDA": [25.8, 33.4, 34.2], "HSE06": [24.0, 34.0, 42.7]}, "mean_optical_permittivity": {"r²SCAN+rVV10": 4.81, "r²SCAN": 4.78, "PBEsol": 5.23, "LDA": 5.25, "HSE06": 4.47}, "Hill_bulk_and_shear_moduli_GPa": {"r²SCAN+rVV10": [194, 69]}, "gap_eV": {"r²SCAN+rVV10": 4.51, "r²SCAN": 4.46, "PBEsol": 4.0, "LDA": 4.02, "HSE06": 5.65}, "lattice_constants_A": {"r²SCAN+rVV10": [5.111, 5.108, 5.15], "r²SCAN": [5.125, 5.122, 5.174], "PBEsol": [5.102, 5.1, 5.138], "LDA": [5.06, 5.056, 5.083], "HSE06": [5.115, 5.117, 5.164]}, "share_of_Hf_and_Zr_with_eight_bonds_of_those_that_vacancies_allow": {"r²SCAN+rVV10": 0.81, "r²SCAN": 0.67, "PBEsol": 0.76, "LDA": 0.9, "HSE06": 0.76}, "what_explains_them_in_r²SCAN+rVV10": {"volume_per_cation_site_A3": 33.61, "density_g_per_cm3": 8.38, "by_element": {"Ho": {"coordination": 7.8, "bond_A": 2.325, "bader_charge_e": 2.22, "mean_born_charge_e": 3.99, "shift_against_O_pm_per_MV_per_cm": 0.71}, "Hf": {"coordination": 6.6, "bond_A": 2.133, "bader_charge_e": 2.73, "mean_born_charge_e": 5.23, "shift_against_O_pm_per_MV_per_cm": 0.8}, "Zr": {"coordination": 6.9, "bond_A": 2.161, "bader_charge_e": 2.69, "mean_born_charge_e": 5.35, "shift_against_O_pm_per_MV_per_cm": 0.76}, "O": {"coordination": 3.5, "bond_A": 2.165, "bader_charge_e": -1.37, "mean_born_charge_e": -2.65}}, "largest_shear_stress_that_the_held_shape_leaves_GPa": 0.6, "anions'_mean_tetragonal_shift_along_a_b_c_A": [0.07, 0.05, 0.16], "vacancies'_and_guest_anions'_sites": [{"what": "anion vacancy", "bonded_sites": ["Hf", "Hf", "Zr", "Zr"], "nearest_dopant_A": 4.0, "nearest_vacancy_A": 5.7}, {"what": "anion vacancy", "bonded_sites": ["Hf", "Hf", "Zr", "Zr"], "nearest_dopant_A": 4.2, "nearest_vacancy_A": 5.7}], "effective_polar_frequency_per_cm": 240, "ions'_part_of_the_permittivity_33": {"linear": 19.9, "between fields of ±1 MV/cm": 19.9}}}, "monoclinic (P2₁/c)": {"mean_static_permittivity": {"r²SCAN+rVV10": 18.1, "r²SCAN": 18.6, "PBEsol": 19.0, "LDA": 18.0, "HSE06": 17.9}, "static_permittivity's_principal_values": {"r²SCAN+rVV10": [15.6, 18.6, 20.2], "r²SCAN": [16.0, 19.0, 20.7], "PBEsol": [16.4, 19.4, 21.3], "LDA": [15.6, 18.4, 20.2], "HSE06": [15.6, 18.2, 19.8]}, "mean_optical_permittivity": {"r²SCAN+rVV10": 4.6, "r²SCAN": 4.57, "PBEsol": 4.97, "LDA": 4.99, "HSE06": 4.27}, "Hill_bulk_and_shear_moduli_GPa": {"r²SCAN+rVV10": [185, 89]}, "gap_eV": {"r²SCAN+rVV10": 4.06, "r²SCAN": 4.1, "PBEsol": 3.59, "LDA": 3.56, "HSE06": 5.21}, "lattice_constants_A": {"r²SCAN+rVV10": [5.31, 5.157, 5.219], "r²SCAN": [5.336, 5.178, 5.223], "PBEsol": [5.311, 5.159, 5.21], "LDA": [5.262, 5.116, 5.169], "HSE06": [5.336, 5.182, 5.212]}, "what_explains_them_in_r²SCAN+rVV10": {"angles_deg": [90.0, 90.0, 98.9], "volume_per_cation_site_A3": 35.3, "density_g_per_cm3": 7.978, "by_element": {"Ho": {"coordination": 6.6, "bond_A": 2.277, "bader_charge_e": 2.2, "mean_born_charge_e": 3.92, "shift_against_O_pm_per_MV_per_cm": 0.53}, "Hf": {"coordination": 6.5, "bond_A": 2.119, "bader_charge_e": 2.71, "mean_born_charge_e": 5.12, "shift_against_O_pm_per_MV_per_cm": 0.54}, "Zr": {"coordination": 6.6, "bond_A": 2.137, "bader_charge_e": 2.68, "mean_born_charge_e": 5.18, "shift_against_O_pm_per_MV_per_cm": 0.56}, "O": {"coordination": 3.4, "bond_A": 2.14, "bader_charge_e": -1.36, "mean_born_charge_e": -2.58}}, "largest_shear_stress_that_the_held_shape_leaves_GPa": 0.5, "vacancies'_and_guest_anions'_sites": [{"what": "anion vacancy", "bonded_sites": ["Hf", "Ho", "Zr"], "nearest_dopant_A": 2.1, "nearest_vacancy_A": 5.5}, {"what": "anion vacancy", "bonded_sites": ["Hf", "Hf", "Zr"], "nearest_dopant_A": 3.6, "nearest_vacancy_A": 5.5}], "effective_polar_frequency_per_cm": 337, "ions'_part_of_the_permittivity_33": {"linear": 14.0, "between fields of ±1 MV/cm": 14.0}}}}, "changes": {"from": "Hf0.5Zr0.5O2, stress-free", "the polar phase's mean static permittivity": {"r²SCAN+rVV10": 1.2, "r²SCAN": 1.1, "PBEsol": 1.5, "LDA": 2.2, "HSE06": 1.3, "methods_agree_on_the_sign": "yes"}, "the polar phase's e33, in C/m²": {"r²SCAN+rVV10": 0.78, "r²SCAN": 0.81, "PBEsol": 0.81, "LDA": 0.81, "HSE06": 0.88, "methods_agree_on_the_sign": "yes"}, "the polar phase's d33 with its plane clamped, in pm/V": {"r²SCAN+rVV10": 2.11, "r²SCAN": 2.19, "PBEsol": 2.3, "LDA": 2.27, "HSE06": 2.32, "methods_agree_on_the_sign": "yes"}, "the tetragonal phase's mean static permittivity": {"r²SCAN+rVV10": -27.3, "r²SCAN": -38.6, "PBEsol": -27.9, "LDA": -15.1, "HSE06": -29.3, "methods_agree_on_the_sign": "yes"}, "the monoclinic phase's mean static permittivity": {"r²SCAN+rVV10": -0.4, "r²SCAN": -0.2, "PBEsol": -0.4, "LDA": -0.5, "HSE06": -0.2, "methods_agree_on_the_sign": "too close to tell"}}, "r²SCAN+rVV10_structure_of_the_polar_phase": {"cell_A": [[10.512, 0.0, 0.0], [0.0, 10.156, 0.0], [0.0, 0.0, 10.25]], "fractional_positions": {"Ho": "0.9855 0.9957 0.0015; 0.7622 0.4816 0.7296; 0.4992 0.4888 0.4995; 0.5135 0.2558 0.2489", "Hf": "0.9833 0.9897 0.5069; 0.0184 0.7582 0.2498; 0.9921 0.4946 0.4942; 0.0167 0.2583 0.7516; 0.7350 0.7560 0.5021; 0.7602 0.2525 0.4843; 0.4957 0.7644 0.7429; 0.5109 0.7522 0.2426; 0.4825 0.4933 0.0066; 0.5086 0.2633 0.7671; 0.2606 0.9910 0.2473; 0.2328 0.7580 0.9991; 0.2303 0.7563 0.5025; 0.2315 0.2643 0.0057", "Zr": "0.0149 0.7563 0.7545; 0.9813 0.4934 0.9975; 0.0196 0.2603 0.2499; 0.7641 0.9898 0.7514; 0.7626 0.9912 0.2618; 0.7406 0.7688 0.0176; 0.7672 0.4921 0.2500; 0.7358 0.2601 0.9997; 0.4814 0.9929 0.9987; 0.4794 0.9804 0.4805; 0.2602 0.9967 0.7495; 0.2690 0.4928 0.7507; 0.2664 0.4913 0.2528; 0.2388 0.2601 0.5034", "O": "0.8579 0.8528 0.8775; 0.8810 0.8496 0.6275; 0.8651 0.8580 0.3825; 0.8768 0.8545 0.1387; 0.9181 0.5986 0.8238; 0.8259 0.5867 0.5465; 0.9373 0.5917 0.3134; 0.8142 0.5943 0.0678; 0.8700 0.3474 0.8724; 0.8969 0.3535 0.6152; 0.8779 0.3603 0.3688; 0.8849 0.3616 0.1226; 0.9276 0.0928 0.8137; 0.8172 0.0871 0.5805; 0.9186 0.1050 0.3438; 0.8118 0.1047 0.0990; 0.6129 0.8593 0.8724; 0.6241 0.9027 0.6193; 0.6116 0.8714 0.3730; 0.6314 0.9013 0.1276; 0.6075 0.6422 0.6302; 0.6766 0.6499 0.3329; 0.5730 0.6596 0.0720; 0.6107 0.3987 0.8730; 0.6339 0.3254 0.6187; 0.6409 0.3838 0.3723; 0.6356 0.3981 0.1185; 0.6739 0.1486 0.8251; 0.6558 0.1229 0.3743; 0.5663 0.1590 0.0577; 0.3581 0.8602 0.8711; 0.3779 0.8594 0.6182; 0.3619 0.8490 0.3732; 0.3836 0.8557 0.1218; 0.4388 0.5986 0.8340; 0.3300 0.6069 0.5867; 0.4322 0.5901 0.3141; 0.3189 0.5968 0.0743; 0.3662 0.3599 0.8802; 0.3863 0.3548 0.6357; 0.3641 0.3570 0.3798; 0.3754 0.3614 0.1229; 0.4319 0.0882 0.8200; 0.3442 0.1026 0.5740; 0.4240 0.0749 0.3164; 0.3164 0.0921 0.0714; 0.1179 0.8891 0.8696; 0.1332 0.8943 0.6222; 0.1113 0.8962 0.3751; 0.1378 0.8860 0.1275; 0.1795 0.6533 0.8268; 0.0715 0.6567 0.5768; 0.1806 0.6577 0.3296; 0.0646 0.6623 0.0705; 0.1159 0.3934 0.8754; 0.1395 0.3958 0.6247; 0.1206 0.3925 0.3750; 0.1319 0.4020 0.1257; 0.1815 0.1595 0.8289; 0.0776 0.1514 0.5800; 0.1802 0.1551 0.3267; 0.0744 0.1682 0.0818"}}, "notes_on_the_results": {"doubts": ["The methods disagree widely on the polar phase's e33, in C/m²: from -0.8 to -0.47.", "In r²SCAN, PBEsol and HSE06 the tetragonal cell has distorted with the cell's own period, and only 67 to 76% of the Hf and Zr that could have eight bonds keep them. That can halve its permittivity."]}, "run_times": ["one phase's search with PET-MAD, and its r²SCAN+rVV10 relaxations in our DFT code, 6 runs (94 atoms): 755 to 4,035 s each on 8 vCPUs (AMD EPYC, Intel Xeon).", "r²SCAN+rVV10 relaxations and responses to fields and strains, for 3 phases, in our DFT code (94 atoms): 5,623 s on 16 vCPUs (Intel Xeon).", "the phases relaxed again in r²SCAN, in our DFT code, with steps from PET-MAD (94 atoms): 246 s on 8 vCPUs (AMD EPYC).", "r²SCAN relaxations and responses to fields and strains, for 3 phases, in our DFT code (94 atoms): 1,660 s on 16 vCPUs (AMD EPYC).", "the phases relaxed again in PBEsol, in our DFT code, with steps from PET-MAD (94 atoms): 131 s on 8 vCPUs (Intel Xeon).", "PBEsol relaxations and responses to fields and strains, for 3 phases, in our DFT code (94 atoms): 5,894 s on 16 vCPUs (Intel Xeon).", "the phases relaxed again in LDA, in our DFT code, with steps from PET-MAD (94 atoms): 132 s on 8 vCPUs (AMD EPYC).", "LDA relaxations and responses to fields and strains, for 3 phases, in our DFT code (94 atoms): 4,961 s on 16 vCPUs (Intel Xeon).", "HSE06 relaxations and responses to fields and strains, for 3 phases, in our DFT code (94 atoms): 490 s on one H100."]}